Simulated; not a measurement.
{"formula": "La5Ge3", "space_group": "P6_3/mcm", "property": "relaxed structure and ground state", "method": {"name": "PBEsol", "program": "VASP 6.6.1", "in_general": "The crystal is relaxed with density functional theory in VASP, a plane-wave PAW code, using PBEsol, a GGA functional, with spin. DFT starts from a learned potential's guess (PET-MAD or PET-OMat) where that lies near the starting structure, and from the starting structure too where the guess goes far. A few collinear magnetic orders are tried wherever a moment survives, and the relaxation keeps the starting symmetry unless such an order lowers it. All this is at 0 K, for perfectly ordered crystals, without zero-point energy, spin–orbit coupling, a Hubbard U or long-range dispersion forces. VASP gives the energies, forces and stresses, and our own optimiser moves the atoms and the cell, with the stress corrected for the finite cutoff."}, "structure": {"cell": {"a": 8.92, "c": 6.756}, "sites": [["La", "4d", "1/3", "2/3", 0], ["La", "6g", 0.2492, 0, 0.25], ["Ge", "6g", 0.608, 0, 0.25]], "relaxed_in": "PBEsol", "starting_structure": "a calculated one from the Materials Project", "before_relaxation": {"space_group": "P6_3/mcm", "cell": {"a": 9.016, "c": 6.963}, "sites": [["La", "4d", "1/3", "2/3", 0], ["La", "6g", 0.2494, 0, 0.25], ["Ge", "6g", 0.6082, 0, 0.25]]}}, "values": {"volume_Å3_per_atom": 29.1, "density_g_per_cm3": 6.51, "formation_energy_eV_per_atom": -0.693, "band_gap_eV": 0.0, "magnetic_order": "none"}, "notes_on_the_results": {"notes": ["Relaxed La₅Ge₃: space group P6_3/mcm, 16 atoms in the primitive cell, 29.10 Å³ per atom, 6.51 g/cm³", "Neighbours: La1 has 6 Ge at 3.23 Å and 8 La (2 at 3.38 and 6 at 3.81 Å). La2 has 5 Ge (2 at 3.07, 1 at 3.20 and 2 at 3.61 Å) and 6 La (4 at 3.81 and 2 at 3.85 Å). Ge has 9 La at 3.07 to 3.61 Å. The shortest Ge–Ge distance is 3.89 Å.", "Formation energy: −0.693 eV per atom, from double hcp La (space group P6_3/mmc) and Ge (space group Fd-3m).", "Magnetism: no moments. No lower state came from starting with parallel or opposed spins.", "Band gap (PBEsol): none, so it is a metal. The density of states at the Fermi level, averaged over about 0.1 eV, is 1.34 per eV per atom."]}, "run_times": {"this_calculation": ["VASP, PBEsol single point, 10 runs: from 74 s (16 atoms, 12 k-points, spin-polarised, light settings) to 14 min (32 atoms, 48 k-points, spin-polarised, light settings) on 32 vCPUs, summing to 51 min.", "The learned potential PET-OMat, finite-difference Hessian to precondition DFT's relaxation (16 atoms): 7 s on 4 vCPUs (AMD EPYC).", "VASP, PBEsol relaxation (16 atoms, 80 k-points, 4 steps): 8.1 min on 32 vCPUs (AMD EPYC).", "VASP, PBEsol single point with band energies (16 atoms, 150 k-points, bands at 35 k-points): 8.4 min on 32 vCPUs (AMD EPYC).", "Together these used 36 vCPU-hours."]}}